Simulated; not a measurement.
{"material": "amorphous In₅₉Sn₃₁Zn₁₀ oxide", "nominal_atomic_percent": {"In": 22.65, "O": 61.61, "Sn": 11.9, "Zn": 3.84}, "how_its_cells_were_made": "The learned potential PET-MAD-S 1.6 cooled 6 melts of about 100 atoms (starting temperature 3500 to 3900 K) at 77 to 260 K/ps, with its pressure corrected to DFT's, to 45% of their starting temperature, and then to 300 K in a few ps. VASP, in r²SCAN+rVV10 without spin, then relaxed each glass's atoms and volume at 0 K. Springs kept the hot anions from pairing. So fast a quench leaves more disorder than a real glass has, and the composition may really crystallise or unmix.", "cells": 6, "density": {"method": "The volume that VASP's r²SCAN+rVV10 gave after the learned potential's quench.", "known_error": "It was 4% from the measured density (root mean square) in 45 oxide glasses and dense films.", "g_per_cm3": 6.65}, "thermal_conductivity": {"method": "Calculated by the harmonic theory of Allen and Feldman, in r²SCAN+rVV10 without spin, by our plane-wave PAW DFT code. That relaxed each cell's atoms again at its volume, to 0.003 eV/Å, and found its force constants by perturbation theory, at 500 eV and Γ. They were interpolated to 4×4×4 wavevectors, with the long-ranged forces of the Born charges. A mode's diffusivity sums its couplings to the others by the heat flux, and we gave that sum's delta function a Gaussian's standard deviation of 0.98 to 1 meV, which is four spacings of the lower half of the modes. The modes have Bose–Einstein statistics, and the structure is frozen at every temperature. Anharmonicity, the long free paths of sound waves, any electrons' heat and a film's interfaces are left out.", "known_error": "It usually reads low, and it failed its check on films. For about 55 bulk oxide glasses at room temperature, it gave a median 0.8 of the measured value, and 0.65 to 1.1 for eight in ten. About a quarter of those were measured as diffusivities, which we multiplied by our own heat capacities. For 19 oxide and nitride films the median was 0.8 too, but that range was 0.5 to 1.6, and it predicted the changes between one laboratory's films no better than assuming none. In–Zn and In–Ga–Zn oxides read 0.45 to 0.75, and no oxide of Hf or Zr could be checked. Other temperatures are nearly unchecked, and the cold values can be much lower still, as Si₃N₄'s was at 100 K.", "numerical_tests": "In tests on three to fourteen oxide cells each, other k-points, a higher cutoff or HSE06 moved the value at 300 K by under 2%. Twice the atoms moved Al₂O₃'s by 2%, and SiO₂'s by −1 ± 8%. VASP's force constants, with our own sum, agreed within 3% in two cells.", "cautions": ["Some of these results are doubtful; see the notes after them."], "at_300_k_w_per_m_k": 0.804, "its_standard_error_over_the_cells": 0.009, "by_cell_at_300_k_w_per_m_k": {"1": 0.794, "2": 0.79, "3": 0.797, "4": 0.809, "5": 0.846, "6": 0.788}, "thermal_diffusivity_at_300_k_mm2_per_s": 0.325, "by_temperature_w_per_m_k": {"100 K": 0.455, "150 K": 0.595, "200 K": 0.692, "250 K": 0.758, "300 K": 0.804, "400 K": 0.859, "500 K": 0.889, "600 K": 0.907}, "notes_on_the_results": {"cautions": ["In cells 2 and 5, some interpolated modes away from Γ are imaginary, and are left out."]}}, "minimum_thermal_conductivity": {"method": "Cahill and Pohl's formula, for comparison, with the speeds of sound from Voigt's averages of VASP's r²SCAN+rVV10 elastic constants. For those a learned potential proposed how the ions follow a strain.", "known_error": "For about 75 oxides and nitrides, the value at 300 K was a median 1.0 times the measured one, and 0.7 to 1.6 for eight in ten. Such cells' Young's moduli average about a fifth under the measured ones, so the speeds are probably a tenth low.", "longitudinal_and_transverse_speeds_km_per_s": [4.99, 2.47], "at_300_k_w_per_m_k": 0.89, "at_high_temperature_w_per_m_k": 0.99}, "thermodynamics": {"method": "Our harmonic sums over the same r²SCAN+rVV10 modes of our DFT code, at constant volume.", "known_error": "They weren't checked against measurements. They leave out anharmonicity, expansion, the glass transition and the configurational entropy.", "heat_capacity_j_per_g_k": {"100 K": 0.167, "150 K": 0.242, "200 K": 0.3, "250 K": 0.342, "300 K": 0.372, "400 K": 0.41, "500 K": 0.431, "600 K": 0.443}, "vibrational_entropy_at_300_k_j_per_k_and_mole_of_atoms": 21.8, "zero_point_energy_mev_per_atom": 62.6}, "vibrations": {"method": "Our sums over the same harmonic r²SCAN+rVV10 modes and Allen–Feldman diffusivities of our DFT code, with the cells pooled. A participation ratio is 1 where all atoms share a mode's energy equally.", "known_error": "They weren't checked against measurements. In four cells of various glasses, VASP's wavenumbers agreed within about 5 cm⁻¹ (root mean square). So small a cell describes the lowest band poorly, and overstates a localised mode's participation ratio.", "columns": ["per cent of the modes", "their mean diffusivity in mm²/s", "per cent of the conductivity at 300 K", "their mean participation ratio at Γ", "per cent of the infrared intensity at Γ, by the Born charges of every cell"], "by_wavenumber_per_cm": {"0 to 50": [2.1, 0.837, 7.0, 0.19, 0.4], "50 to 100": [9.2, 0.472, 16.9, 0.27, 1.3], "100 to 150": [11.7, 0.427, 19.1, 0.32, 2.4], "150 to 200": [10.1, 0.395, 14.9, 0.37, 4.6], "200 to 250": [8.8, 0.293, 9.3, 0.37, 5.3], "250 to 300": [7.1, 0.208, 5.1, 0.34, 8.9], "300 to 350": [6.2, 0.206, 4.1, 0.28, 10.4], "350 to 400": [6.3, 0.231, 4.4, 0.25, 12.2], "400 to 450": [6.6, 0.26, 4.8, 0.25, 17.4], "450 to 500": [6.4, 0.274, 4.6, 0.27, 10.0], "500 to 550": [6.6, 0.238, 3.7, 0.26, 10.0], "550 to 600": [5.9, 0.231, 2.9, 0.23, 6.5], "600 to 650": [5.3, 0.191, 2.0, 0.18, 4.6], "650 to 700": [3.8, 0.137, 0.9, 0.11, 3.2], "700 to 750": [2.9, 0.074, 0.3, 0.07, 2.3], "750 to 800": [1.0, 0.022, 0.0, 0.04, 0.6]}}, "dielectric_response": {"method": "Perturbation theory in r²SCAN+rVV10 by our DFT code, on a shifted 2×2×2 mesh, with the ions' part from the harmonic modes at Γ. One soft mode can dominate that part in a cell, so these are medians over every cell.", "known_error": "These weren't themselves checked against measurements. In 356 oxide cells both constants were a median 2% above those of a method in VASP, whose static constant erred by about 25% against measured oxides. That one was 1.6 to 1.8 times too high for five of nine films with much La or Zr, and only 0.4 to 0.6 of the four highest measured constants, those of Nb₂O₅, SrTa₂O₆, LaLuO₃ and a bismuth borate.", "electronic_dielectric_constant": 4.42, "static_dielectric_constant": 16.8, "mean_born_charges_e": {"In": 3.29, "O": -2.12, "Sn": 4.01, "Zn": 2.17}}, "notes_on_the_results": {"remarks": ["2 of the 6 melts showed Bragg peaks at first, and ended amorphous only when cooled again, faster."]}, "run_times": ["r²SCAN+rVV10 relaxation, perturbation theory with a field and Allen–Feldman sums in our DFT code, 6 runs (97 to 104 atoms): 619 to 778 s each on 16 vCPUs (AMD EPYC)."]}